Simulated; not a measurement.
{"series": "Selective deposition: Hf(NMe₂)₄ [tetrakis(dimethylamido)hafnium], after each inhibitor, on two surfaces. The first is bare W(110), and the second is amorphous Al₂O₃ with 7.2 OH per nm²", "what_changes": "the inhibitor", "about": "These values are gathered from the members' own records, and the series may have further members that aren't given here. A pair of members is compared in the methods that have both. The methods disagree on it if two put it in opposite orders, each by more than any stated margin, and it's otherwise too close to tell if one is within that margin. Signs are counted likewise. A percentage is null where the mean size is within the margin. Agreement between methods doesn't show that they're right.", "quantities": [{"quantity": "the inhibitor's binding energy on the first clean surface less that on the second, in eV, which is negative where the first binds it more strongly", "methods_and_checks": ["Plane-wave PAW DFT, on periodic slabs. Learned potentials quenched any glass and proposed the poses and paths, and r²SCAN+rVV10 refined the lowest, so it gives the structures, bond lengths and charges. The other functionals' energies are single points on those structures, with hybrids only where the slab has a gap. A lower pose or path may exist, and only a few sorts of first reaction were searched. This method's transition states missed our check against measurements: r²SCAN+rVV10 put 18 of 19, mostly of small molecules on silicon and metals, lower against the gas than experiments do, and was off by 0.38 eV on average (76% of their mean size, or 3.7 decades in a rate at 250 °C), and rev-vdW-DF2 by 0.30 eV (59%). A second check judged r²SCAN+rVV10's mean errors by pass marks that we fixed beforehand. Its measurements are mostly of small molecules, and its desorptions mostly of weakly bound ones, near 200 K. The 55 free-energy barriers to desorption from metals were 22% off, mostly too high, which passes, but is no better than guessing one value for all (rev-vdW-DF2 was 30% off, mostly too low, and misses). Without Au and Ag r²SCAN+rVV10's error is 32%, which would miss. The 31 on bare oxides and graphite were 18% off, which passes (rev-vdW-DF2 was 29% off, and misses). The 20 prefactors of desorption were 1.5 decades off, mostly too high, which only just passes, but is no better than guessing one value for all. The 16 free-energy barriers to a first reaction on metals were 26% off, mostly too low, which misses (rev-vdW-DF2 was 26% off, mostly too low, and misses). The 14 free-energy barriers to a layer's decomposition on metals were 51% off, mostly too high, which misses, and is no better than guessing one value for all (rev-vdW-DF2 was 50% off, and misses). The worst was four times too high, in a perfect layer that left its fragments no free site, and 3 more layers gave no value. The 10 chances that a precursor reacts at a collision were 4.2 decades off, too high in 8, which misses, and is no better than guessing one value for all (rev-vdW-DF2 was 4.0 decades off, too high in 8, and misses). About half of those references are our estimates from the dose that saturates a face, whereas the calculation is for its best site. The 12 chances that H₂ or CH₄ reacts at a collision with a metal were 1.6 decades off, too high in 12, which passes (rev-vdW-DF2 was 1.0 decades off, too high in 10, and passes). The 43 full layers' densities were 27% off, which misses. On metals the outcome was right for 42 of 43 molecules that react on heating, and 18 of 27 that leave whole, which misses. Another 5 of its slowest cases hadn't ended. No rate was checked for a precursor of Mo, Ru or Hf, on a native oxide, or for any precursor on a layer. These are calculated steps on ideal slabs, and no forecast of whether or where a film grows, even where the methods agree. A rule that we built on such steps called 22 of 50 published cases of selective deposition rightly (44%), where always saying “no selectivity” gets 25."], "members": [{"member": "AcOH [acetic acid]", "note": "Its binding on W(110) has these doubts. The bound molecule has a bond far longer than in the gas (C–O, by 21%), so it's only loosely called whole. Its binding on Al₂O₃ has these doubts. One of the face's protons moved to, or well towards, another atom under the bound molecule. The binding includes that, and no barrier to it was searched for.", "r²SCAN+rVV10": -0.63, "rev-vdW-DF2": -0.5, "optB88-vdW": -0.41}, {"member": "BuPO₃H₂ [butylphosphonic acid]", "r²SCAN+rVV10": 0.59, "rev-vdW-DF2": 0.65, "optB88-vdW": 0.77}, {"member": "EtOH [ethanol]", "r²SCAN+rVV10": 0.04, "rev-vdW-DF2": 0.07, "optB88-vdW": 0.17}, {"member": "Hacac [acetylacetone (enol)]", "r²SCAN+rVV10": -1.68, "rev-vdW-DF2": -1.33, "optB88-vdW": -0.9}, {"member": "SiMe₂(NMe₂)₂ [bis(dimethylamino)dimethylsilane]", "r²SCAN+rVV10": -0.54, "rev-vdW-DF2": -0.34, "optB88-vdW": -0.05}, {"member": "SiMe₃(NMe₂) [(dimethylamino)trimethylsilane]", "r²SCAN+rVV10": -0.2, "rev-vdW-DF2": -0.07, "optB88-vdW": 0.14}, {"member": "aniline", "r²SCAN+rVV10": -2.24, "rev-vdW-DF2": -1.87, "optB88-vdW": -1.38}], "agreement": {"margin": 0.05, "all methods": {"on_each_member's_sign": {"agree": 4, "disagree": 1, "too_close_to_tell": 2}, "on_each_pair's_order": {"agree": 20, "disagree": 0, "too_close_to_tell": 1}}, "rev-vdW-DF2 against r²SCAN+rVV10": {"on_each_member's_sign": {"agree": 6, "disagree": 0, "too_close_to_tell": 1}, "on_each_pair's_order": {"agree": 21, "disagree": 0}, "mean_difference": 0.181, "mean_absolute_difference_as_percent_of_the_mean_size": 21.5, "mean_absolute_difference_in_changes_between_members_as_percent_of_their_mean_size": 13.5}, "optB88-vdW against r²SCAN+rVV10": {"on_each_member's_sign": {"agree": 4, "disagree": 1, "too_close_to_tell": 2}, "on_each_pair's_order": {"agree": 20, "disagree": 0, "too_close_to_tell": 1}, "mean_difference": 0.429, "mean_absolute_difference_as_percent_of_the_mean_size": 50.7, "mean_absolute_difference_in_changes_between_members_as_percent_of_their_mean_size": 29.6}}}]}